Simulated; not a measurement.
{"formula": "BiIn2GaS6", "space_group": "P2_1/m", "property": "point defect", "of": {"defect": "Mg on In's site", "site": ["In", "2e", 0.2401, 0.25, 0.7764]}, "method": {"name": "HSE06 supercell at one k-point, with the atoms held where r²SCAN+rVV10 left them after a search in PBEsol, and corrected for its size", "program": "VASP 6.6.1, with our DFT code for the band gap and the permittivities, and pydefect 0.10.1 for the correction", "known_error": "Only two deep acceptors' levels were checked, which were 0.06 and 0.13 eV deeper than measured; it binds localised holes less deeply than our study in r²SCAN, by up to 2 eV in the widest gaps."}, "notes": ["Only the nearest neighbours are listed, so longer bonds may be left out.", "In such a compound of Bi, HSE06's gap may be too wide as well as too narrow, and the levels' depths err with it.", "The remaining notes are on the crystal's structure and ground state.", "Without spin–orbit coupling, the gap in r²SCAN+rVV10 of a compound of Pb, Bi or Po can be far wider than the real one, as it is in PbTe and Bi₂Te₃.", "With spin–orbit coupling a gap in r²SCAN+rVV10 is usually too narrow, so it needn't be nearer the real one than the gap without."], "caution": "Some of these results are doubtful; see the notes after them.", "structure": {"cell": {"a": 11.186, "b": 3.8, "c": 12.283, "beta": 116.81}, "sites": [["Bi", "2e", 0.0936, 0.25, 0.388], ["In", "2e", 0.2401, 0.25, 0.7764], ["In", "2e", 0.4498, 0.25, 0.3563], ["Ga", "2e", 0.6666, 0.25, 0.9058], ["S", "2e", 0.0109, 0.25, 0.7803], ["S", "2e", 0.2381, 0.25, 0.1309], ["S", "2e", 0.4584, 0.25, 0.7336], ["S", "2e", 0.6418, 0.25, 0.0769], ["S", "2e", 0.656, 0.25, 0.5688], ["S", "2e", 0.8593, 0.25, 0.396]], "relaxed_in": "r²SCAN+rVV10", "starting_structure": "a calculated one from the Materials Project"}, "values": {"host_band_gap_eV": 2.72, "stable_charges": [0, -1], "further_charges_may_be_stable": true, "transition_levels": [{"charges": "0/-1", "above_valence_band_eV": null, "below_conduction_band_eV": null}]}, "ground_state": {"method": "r²SCAN+rVV10", "program": "our DFT code", "energy_above_hull_meV_per_atom": 0, "magnetic_order": "none"}, "notes_on_the_results": {"notes": ["Charges from +1 to −1 were calculated, in a supercell of 60 atoms whose images lie 11.2 Å apart. There, at one mean-value k-point, away from Γ, VASP relaxed nine defect structures with PBEsol, and then, with r²SCAN+rVV10, the best at each charge that the defect held. A relaxation stops, often at its first step in the second functional, once it is predicted to gain under 4 meV more in the first or 8 meV in the second, and that gain is counted. One that runs out of steps may have up to 50 meV left. The size correction (after Kumagai and Oba) uses a static permittivity of 13 to 25 by axis. Of two sites it is on the one that is lowest at a charge of −1, by 0.12 eV in PBEsol. Its other charges were started only there, and on another site its levels may differ.", "VASP then ran HSE06 on three of the defect's structures and on the perfect cell, with the atoms held. Those are the states that were stable in r²SCAN or might become so, and the hybrid hasn't tested any other charge. The valence-band top is the perfect cell's highest level, moved by r²SCAN's step from its k-point to the true top, and the gap of 2.7 eV is HSE06's by our DFT code. These values leave out spin–orbit coupling, which narrows the ground state's gap by 0.31 eV.", "As the Fermi level rises through the gap, the defect's charge goes from 0 to −1. (0/−1) isn't settled: at a charge of 0, the study in r²SCAN, with self-interaction taken out, traps its hole, and the hybrid binds it less than that study does, and by under 0.6 eV if at all, on a structure from that study. It isn't known whether the defect can turn positive.", "Counting from the valence-band top, the study from r²SCAN+rVV10's energies, in the same gap, has (0/−1) at 0.38 eV. That study's energy at a charge of 0 isn't plain r²SCAN's, whose self-interaction tends to spread a carrier. The trapped hole's energy is taken from its orbital, as calculated in the same structure without that carrier.", "At a charge of −1, it has 6 S at 2.49 to 2.68 Å, where In had 6 S at 2.54 to 2.72 Å.", "With self-interaction taken out, the study in r²SCAN traps a hole 0.38 eV from the valence-band top, at a charge of 0. Methods can differ by half an eV or more on such a carrier, even on one structure.", "These further numbers aren't settled. A state at a charge of 0 isn't counted, since a carrier is bound less than in r²SCAN with its self-interaction taken out. If it is counted, then by HSE06's own states, at 0 and −1, (0/−1) lies 0.16 eV above the valence-band top. At a charge of 0 another structure lies 0.07 eV lower, but there a carrier has a wide orbital, which in so small a cell gains too much by exchange with itself.", "No starting structure put a second hole into the first one's distortion, so a state with two may lie lower than any here, which would deepen its level or add one."]}, "run_times": {"this_property": ["Our DFT code, r²SCAN single point, 2 runs (20 atoms): 8 s (24 k-points) and 22 s (84 k-points) on 4 vCPUs (AMD EPYC 9R45).", "Our DFT code, r²SCAN single point with band energies, 5 runs (20 atoms): from 17 s (24 k-points, bands at 45 k-points) to 27 s (24 k-points, bands at 57 k-points) on 4 vCPUs, summing to 1.8 min.", "Our DFT code, HSE06 single point with band energies (20 atoms, 20 k-points, bands at 5 k-points): 2.4 min on 32 vCPUs (AMD EPYC).", "Our DFT code, r²SCAN DFPT Γ-point phonons, permittivity and Born charges with their ground state (20 atoms, 40 k-points, further k-points of its own for the field's response): 2.2 min on 16 vCPUs (Intel Xeon).", "pydefect, finite-size charge corrections, 20 runs: 2 to 4 s each on 4 vCPUs, summing to 53 s.", "Its runs, timed or not, include those on the perfect crystal, and the semilocal search for the defect's structures."]}}